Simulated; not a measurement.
{"formula": "FeNi5", "space_group": "Cmmm", "property": "electric field gradients and quadrupole couplings", "method": {"name": "r²SCAN", "program": "our DFT code", "known_error": "In our tests on 74 crystals, none a known magnet or with a U, 83 quadrupole couplings lay typically 10% from the measured ones, but small ones can be far off, and in four salts with nearly degenerate d orbitals Fe's Mössbauer splittings were mostly 1.6 to 3 times too large."}, "notes": ["The gradients are for atoms at rest. Vzz is the tensor's principal value of largest size. A coupling is the size of eQVzz/h, for the isotope's tabulated quadrupole moment Q (Stone, IAEA, INDC(NDS)-0833, 2021). A site's number counts its element's sites in the structure's order.", "The gradients are those of the magnetic state, whose order, uneven filling of the orbitals or slight distortion can give a site a gradient or an asymmetry that the structure's symmetry forbids. Where it makes a site's atoms differ, the largest is given. An NQR line leaves out the hyperfine field of that order, which would split it.", "The remaining notes are on the crystal's structure and ground state.", "r²SCAN puts the magnetic metals Cr, Fe and Co too low in energy beside many of their compounds, so one that has been made can seem unstable, most of all where that element is among its competing phases.", "r²SCAN can give a metal moments that are too large, or that the real one lacks, and can choose the wrong order."], "caution": "Some of these results are doubtful; see the notes after them.", "structure": {"cell": {"a": 3.505, "b": 10.454, "c": 3.514}, "sites": [["Fe", "2a", 0, 0, 0], ["Ni", "2c", 0.5, 0, 0.5], ["Ni", "4i", 0, 0.335, 0], ["Ni", "4j", 0, 0.1676, 0.5]], "relaxed_in": "r²SCAN", "starting_structure": "a calculated one from the Alexandria database"}, "values": {"sites": {"Fe": {"Vzz_1e21_V_per_m2": -0.66, "asymmetry": 0.18}, "Ni1": {"Vzz_1e21_V_per_m2": 1.31, "asymmetry": 0.99, "isotope": "61Ni", "quadrupole_coupling_size_MHz": 5.12, "highest_NQR_line_MHz": 2.95}, "Ni2": {"Vzz_1e21_V_per_m2": 1.52, "asymmetry": 0.21, "Vzz_axis": "along c", "isotope": "61Ni", "quadrupole_coupling_size_MHz": 5.97, "highest_NQR_line_MHz": 3.01}, "Ni3": {"Vzz_1e21_V_per_m2": 1.36, "asymmetry": 0.4, "Vzz_axis": "along a", "isotope": "61Ni", "quadrupole_coupling_size_MHz": 5.31, "highest_NQR_line_MHz": 2.73}}}, "ground_state": {"method": "r²SCAN", "program": "our DFT code", "energy_above_hull_meV_per_atom": 3, "magnetic_order": "ferromagnetic"}, "notes_on_the_results": {"notes": ["By Löwdin's projections, Ni1's d orbitals hold 8.81 electrons, and dxy + dx²−y² − (dxz + dyz)/2 − dz² is +0.05, with z along the axis of Vzz; Ni2's d orbitals hold 8.81 electrons, and dxy + dx²−y² − (dxz + dyz)/2 − dz² is +0.06, with z along the axis of Vzz; Ni3's d orbitals hold 8.82 electrons, and dxy + dx²−y² − (dxz + dyz)/2 − dz² is +0.05, with z along the axis of Vzz. These counts move charge from anions to cations, so they compare only between sites with like neighbours, and to about 0.03 electron. A positive imbalance makes Vzz more positive, but uneven p orbitals, which aren't counted, often outweigh it.", "The gradient at Ni1, Ni2 and Ni3 is less sure than the known error says. In our repeats of gradients over 0.3 × 10²¹ V/m² that passed our other checks, our DFT code's and VASP's sizes differed by over a quarter at 17 of 48 sites of Ni and 12 of 44 of Ir, against 4% of all others.", "At Fe, a coarser mesh of k-points may change the gradient by up to a quarter, or by 0.04 × 10²¹ V/m² where it is small.", "Where the asymmetry is near 1, Vzz's sign and axis say little."]}, "run_times": {"this_property": ["Our DFT code, r²SCAN single point with electric field gradients, 2 runs (6 atoms, spin-polarised): 45 s (2,808 k-points) and 3.0 min (6,144 k-points) on 16 vCPUs.", "Our DFT code, r²SCAN single point (6 atoms, 1,344 k-points, spin-polarised): 85 s on 4 vCPUs (AMD EPYC).", "Together these used 65 vCPU-minutes."]}}